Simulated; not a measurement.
{"formula": "SrGa2SnO6", "space_group": "R-3", "property": "band gap", "method": {"name": "HSE06, without phonons or spin–orbit coupling, but for the values that name the coupling", "program": "dft"}, "notes": ["HSE06's band edges were sought on its k-mesh, at points where the ground state's bands lie at or near their edges, and where its own levels pointed to a narrower gap. So a place that symmetry doesn't fix is usually taken from those bands, and is only rough.", "The change that spin–orbit coupling makes to the gap is from HSE06 made self-consistent with it.", "Coordinates of k are in the reciprocal axes of the conventional cell."], "values": {"band_gap_eV": 4.87, "gap_type": "indirect", "valence_top_at": "near k = (0.22, 0.22, 0)", "conduction_bottom_at": "Γ", "least_direct_gap_eV": 5.04, "least_direct_gap_at": "Γ", "band_gap_with_spin_orbit_eV": 4.87, "least_direct_gap_with_spin_orbit_eV": 5.03}, "structure": {"cell": {"a": 5.214, "c": 17.738}, "sites": [["Sr", "3a", 0, 0, 0], ["Ga", "6c", 0, 0, 0.1785], ["Sn", "3b", 0, 0, 0.5], ["O", "18f", 0.0044, 0.3236, 0.8925]], "relaxed_in": "r²SCAN", "starting_structure": "a calculated one from the Open Quantum Materials Database"}, "ground_state": {"method": "r²SCAN", "program": "dft", "energy_above_hull_meV_per_atom": 40, "band_gap_eV": 3.86, "band_gap_with_spin_orbit_eV": 3.86, "magnetic_order": "none"}, "notes_on_the_results": {"on_the_method": {"known_error": "In our tests on crystals other than halides to which it gave 4 to 6 eV, HSE06 missed 14 measured band gaps by 0.4 eV on average, nearly always too narrow, and 28 edges of absorption by as much, either way."}}, "run_times": {"this_property": ["HSE06 single point with band energies, 2 runs (10 atoms): 8 s (25 k-points, bands at 1 k-point) and 12 s (50 k-points, bands at 4 k-points) on 16 vCPUs (AMD EPYC).", "HSE06+SOC single point with band energies (10 atoms, 25 k-points, bands at 1 k-point): 37 s on 16 vCPUs (AMD EPYC).", "Together these used 15 vCPU-minutes."]}}